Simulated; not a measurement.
{"step": "Rh(C2H4)2(acac)* → Rh(CH3C(O)CHC(CH2)O)(C2H4)2* + H*", "covered_by": "NH*, 14 in the cell, or 7.9 a nm²", "abbreviations": {"acac": "acetylacetonate, C5H7O2"}, "face": "Rh(211)", "about": "Part of a network of reactions for the thermal atomic layer deposition of Rh on itself. The slab was cut from the crystal at rev-vdW-DF2's lattice (a = 3.811 Å), and is 8.4 Å thick, with its lowest 50% of atoms held. It has (111) terraces three atoms wide, between (100) steps. In rev-vdW-DF2's tests of this slab with Cl, CO and an adatom, a finer k-mesh than the energies' moved an energy of adsorption by up to 0.02 eV (1.3%), a wider cell (where the site was the same) by 0.006 eV (0.4%), and more held layers by 0.03 eV (1.7%), where the percentages are of those energies' mean size. The clean slab has no moment in rev-vdW-DF2, but r²SCAN+rVV10 has a magnetic state that is 2 meV an atom lower, which isn't used.", "method": "Plane-wave PAW DFT in our DFT code. rev-vdW-DF2 made the structures and vibrations, from starts that learned potentials proposed, and r²SCAN+rVV10, optB88-vdW and RPBE are single points on those structures. optB88-vdW is close kin to rev-vdW-DF2, so their agreement shows little. RPBE has no dispersion, so it binds large fragments too weakly, to the slab and to each other. A star marks what is adsorbed. Energies are electronic, with no zero-point energy unless they say so. PET-MAD ran with D3 dispersion. The slab is Rh120, with its lowest 60 atoms held, in a cell of 1.78 nm² by 27.5 Å, with a dipole correction. Its k-mesh is 2×2 shifted for structures and 2×2 shifted for energies, which are extrapolated from a Gaussian smearing of 0.2 eV. Each energy had a search for lower electronic states. rev-vdW-DF2's also tested for a magnet, and the other methods have spin only where it found one. In a bond or a structure the slab's atoms are marked (s) and the layer's (l), and z is from the slab's highest atom under the layer alone. Atoms count as bonded within 1.22 times the sum of their covalent radii plus 0.1 Å, and hollows of different stacking aren't told apart. Wavenumbers are with the slab held still, so by the reduced mass the stretch of a bond to one of its atoms is too low, by up to about half where that atom is much the lighter. The layer is held still too, so the stretch of a heavy atom's bond to one of its light atoms can be several times too low. The layer's copies are spectators, and whatever the equation names is added to them. Every structure has that same count, which stay whole on the slab but are arranged anew, and its energy is taken against the layer alone, as its own search arranged it, which needn't be the lowest way. What is added can squeeze the spectators into the rest of a small cell, which can cost more than on a wide face at this coverage. Only a metal atom that is added, bare or in a complex, may bond to spectators, and not if one of its ligands is their like. Any other bond to one counts as another species, and so as another step. Whether such a layer would form, or last at a process's temperature, isn't tested here. Each reactant and product is at its lowest found, in a cell of its own with the whole layer. But Rh(C2H4)2(acac)* was sought by landing the free molecule, so a lower form may lie behind a barrier. A path may pass through such a form, and the values still count from the given one.", "the_layer_alone_in_rev-vdW-DF2": {"copies_by_their_bonds": {"N to 3 Rh": 10, "N to 4 Rh": 4}}, "search": "The learned potential PET-MAD began 18 scans and 40 guesses with the bonds half made, tried tops in 112 further arrangements of the spectators, and refined the lowest. DFT tried 3 of its lowest paths, and a lower one may exist. Moves between sites, of the spectators too, are taken to be faster than the step.", "known_errors": ["Against 15 barriers of small molecules on Ru, Rh, Ir and NiAl, derived from measurements (three are those of functionals that match molecular beams, one of them RPBE), the mean absolute error was 0.41 eV (46% of the mean size) in rev-vdW-DF2, 0.50 (55%) in r²SCAN+rVV10, 0.35 (39%) in optB88-vdW and 0.16 (18%) in RPBE. On average rev-vdW-DF2 put the 7 from the gas 0.56 eV (77%) too low, the 5 splittings on the surface 0.29 eV (31%) too low and the 3 recombinations 0.28 eV (22%) too high. In rev-vdW-DF2, 29 differences between them of over 0.2 eV (0.87 on average) were 58% off, and 86% had the right sign. So rev-vdW-DF2 missed our pass mark (0.2 eV and 25%, with differences under 50% off and 85% right in sign). RPBE met it. Trends between faces are barely tested. No measured case had a halogen, a precursor or a large ligand, or was on Mo or a silicide.", "In all 26 whole reactions that were checked against tabulated enthalpies (of metal halides, carbonyls and RuO₄), all four methods put the way from the gaseous precursor to the film too far uphill, by a mean 1.6 to 1.9 eV a molecule (47% to 57% of the mean size). Their spread doesn't show this error, and how it's shared among the steps is unknown.", "That check is of clean faces. Among spectators only two values were checked, water's binding among O on Ru and CO's barrier to burning among O on Rh (with 0.44 of a layer, against the measured 0.5), and the mean absolute error was 0.18 eV (20% of the mean size) in rev-vdW-DF2, 0.33 (37%) in r²SCAN+rVV10, 0.18 (21%) in optB88-vdW and 0.27 (30%) in RPBE. These are too few for a pass.", "A lower arrangement may exist. A fragment that is no step's reactant has seldom had such a start.", "Of 161 random states and tops on covered faces, a search twice as long from another seed found one lower by over 0.1 eV for 29 (18%), by 1.12 eV at most, and only a higher one for 25. It found one for 1 of the 2 that had none.", "In 14 random cases with no spin in the narrower cells, VASP's r²SCAN+rVV10 gave the saddles' heights over their two ends within 0.008 eV of this program's on average (1.0% of their mean size), and 0.04 eV at worst."], "outcome": "The top is a saddle that was converged on DFT's forces, with a negative curvature along its mode. DFT relaxations from its two sides gave the structures before and after it. Those could stop at 0.05 eV/Å, so either may be a shelf and no true minimum.", "top_above_the_reactants_eV": {"covered": {"rev-vdW-DF2": 1.33, "r²SCAN+rVV10": 1.39, "optB88-vdW": 1.3, "RPBE": 1.39, "range": "0.09 eV, 7% of their mean size (0.09 eV without RPBE)"}, "clean": {"rev-vdW-DF2": 0.34, "r²SCAN+rVV10": 0.31, "optB88-vdW": 0.42, "RPBE": 0.48}}, "top_above_the_free_molecule_eV": {"covered": {"rev-vdW-DF2": 0.08, "r²SCAN+rVV10": -0.18, "optB88-vdW": -0.15, "RPBE": 1.88, "range": "2.06 eV, 360% of their mean size (0.26 eV without RPBE)", "signs": "differ"}, "clean": {"rev-vdW-DF2": -2.42, "r²SCAN+rVV10": -3.07, "optB88-vdW": -2.34, "RPBE": 0.44}}, "rise_of_the_top_from_the_clean_face_eV": {"rev-vdW-DF2": 2.5, "r²SCAN+rVV10": 2.89, "optB88-vdW": 2.19, "RPBE": 1.44, "range": "1.45 eV, 64% of their mean size (0.70 eV without RPBE)", "signs": "agree"}, "rates": {"about": "By transition-state theory, at kT/h over the highest in free energy of the top and the two sides, with no tunnelling, diffusion or count of equivalent paths. Where two fragments meet, a constant is per site, and is to be multiplied by both coverages. The adsorbate's atoms vibrate harmonically on a rigid slab, with imaginary modes and those under 50 cm⁻¹ raised to that, which understates the entropy of what is loosely bound. They leave out the layer's own vibrations and the entropy of its arrangements. The products apart have no energy here, so no rise to them is counted.", "°C": [200, 300, 400], "forward": {"rev-vdW-DF2_zero_point_change_to_the_top_eV": -0.14, "rev-vdW-DF2_prefactor_over_the_top_at_300_°C_per_s": "7.7e+11", "log10_rate_constant_per_s": {"rev-vdW-DF2": [-0.8, 1.5, 3.0], "r²SCAN+rVV10": [-1.4, 0.9, 2.6], "optB88-vdW": [-0.5, 1.7, 3.2], "RPBE": [-1.4, 0.9, 2.6], "range": [0.9, 0.8, 0.6], "range_without_RPBE": [0.9, 0.8, 0.6]}}, "from_the_gas": {"about": "Of an ideal gas that is trapped at every collision, and then either leaves or takes this step, on 15 sites a nm². It assumes a free way to where the path begins, which may be a ready hole in the layer, so the real chance may be orders of magnitude lower.", "collisions_per_site_and_s_at_10_Pa": [5000.0, 4600.0, 4200.0], "log10_chance_per_collision_if_the_way_in_is_free": {"rev-vdW-DF2": [-6.5, -6.4, -6.3], "r²SCAN+rVV10": [-3.7, -4.1, -4.3], "optB88-vdW": [-4.0, -4.3, -4.5], "RPBE": [-25.6, -22.2, -19.7], "range": [21.9, 18.1, 15.4], "range_without_RPBE": [2.8, 2.3, 2.0]}}}, "in_rev-vdW-DF2": {"apart": {"Rh(C2H4)2(acac)*": "it lies clear of the slab"}, "along_the_path": {"before": {"eV_against_the_top_on_the_structures_mesh": -1.16, "parting_C14–H15_Å": 1.1, "bonded": "it lies clear of the slab"}, "top": {"eV_against_the_top_on_the_structures_mesh": 0.0, "parting_C14–H15_Å": 1.52, "bonded": "C to 1 Rh; H to 1 Rh"}, "after": {"eV_against_the_top_on_the_structures_mesh": -0.79, "parting_C14–H15_Å": 2.95, "bonded": "C to 1 Rh; H to 3 Rh"}}, "at_the_top": {"bonds_to_the_slab_Å": {"C14–Rh(s)": [2.36], "H15–Rh(s)": [1.65]}, "own_bonds_Å": {"Rh1–C2": 2.12, "Rh1–C5": 2.13, "C2–C5": 1.4, "Rh1–C8": 2.13, "Rh1–C11": 2.12, "C8–C11": 1.4, "C14–C18": 1.47, "Rh1–O19": 2.04, "C18–O19": 1.3, "C18–C20": 1.42, "C20–C22": 1.39, "C22–C23": 1.51, "Rh1–O27": 2.04, "C22–O27": 1.3}, "bader_charge_e": -0.24, "bader_charges_e": {"Rh1": 0.69, "C2": -0.08, "C5": -0.08, "C8": -0.08, "C11": -0.08, "C14": -0.11, "C18": 0.73, "O19": -1.1, "C20": -0.05, "C22": 0.71, "C23": 0.01, "O27": -1.1}, "work_function_eV": {"the_layer_alone": 3.48, "with_it": 3.67}, "wavenumbers_cm-1": "930i 25 36 58 59 70 82 93 112 133 157 173 192 211 227 229 264 280 291 348 410 411 416 435 445 479 503 569 601 674 682 689 718 762 795 805 860 916 927 935 936 949 953 967 983 1008 1014 1054 1101 1169 1177 1190 1220 1231 1248 1339 1367 1408 1411 1416 1421 1426 1468 1488 1499 1507 1789 2900 2975 2986 2997 3007 3021 3023 3033 3048 3071 3076 3078 3104 3108", "to_the_nearest_spectators_Å": ["H7–H(l) 2.11", "Rh1–H(l) 2.20", "H7–H(l) 2.28"], "structure_Å": "Rh1 0.00 0.00 3.78; C2 -1.51 1.36 4.40; H3 -2.22 0.91 5.10; H4 -0.99 2.24 4.77; C5 -1.63 1.14 3.02; H6 -2.43 0.51 2.61; H7 -1.21 1.85 2.31; C8 -1.10 -1.77 3.35; H9 -2.03 -1.57 2.80; H10 -0.43 -2.48 2.87; C11 -1.03 -1.58 4.74; H12 -1.90 -1.23 5.30; H13 -0.29 -2.13 5.32; C14 2.87 2.85 2.39; H15 2.80 3.45 0.99; H16 2.41 3.75 2.81; H17 3.97 2.91 2.38; C18 2.35 1.63 3.02; O19 1.14 1.67 3.48; C20 3.20 0.49 3.14; H21 4.25 0.65 2.88; C22 2.84 -0.80 3.51; C23 3.89 -1.88 3.57; H24 3.79 -2.45 4.50; H25 4.91 -1.47 3.50; H26 3.73 -2.57 2.72; O27 1.64 -1.22 3.75; Rh(s) 1.91 2.24 0.32; H(l) -0.02 3.47 1.67; H(l) 0.39 0.26 1.63; H(l) -2.60 2.60 0.67"}}, "notes": ["Rh(C2H4)2(acac)* is bound differently on the clean face (Rh to 2 Rh; C to 1 Rh (×3); H to 1 Rh; O to 1 Rh (×2)), so the two faces' values are of unlike states.", "The two faces' tops are bound in unlike ways, so their difference includes a change of path.", "In RPBE the reactant lies above the free molecule at this structure, so barriers and rates from that state mean little there."], "run_times": ["a search for a fragment's layers with the learned potential PET-MAD (200 atoms): 6,459 s on 16 vCPUs (Intel Xeon).", "anneals by molecular dynamics, and relaxations with a learned potential, and not DFT (148 atoms): 104 s on one shared H100.", "relaxations with a learned potential, and not DFT (148 atoms): 1 s on one shared H100.", "rev-vdW-DF2 relaxation of a slab in our DFT code, 4 runs (148 atoms): 178 to 219 s each on 16 vCPUs (AMD EPYC).", "rev-vdW-DF2 single point on a slab in our DFT code, with a search for lower electronic states, 4 runs (148 to 175 atoms): 104 to 1,289 s each on 16 vCPUs (AMD EPYC, Intel Xeon).", "a search for a fragment's poses with the learned potential PET-MAD (147 atoms): 2,095 s on 16 vCPUs (AMD EPYC).", "a search for a step's saddles with the learned potential PET-MAD, 2 runs (147 to 175 atoms): 1,754 to 2,676 s each on 16 vCPUs (AMD EPYC).", "a search for a fragment's poses among spectators with the learned potential PET-MAD (175 atoms): 3,160 s on 16 vCPUs (Intel Xeon).", "rev-vdW-DF2 search for a saddle and its ends in our DFT code, with the learned potential PET-MAD choosing the steps (175 atoms): 3,627 s on 16 vCPUs (AMD EPYC).", "r²SCAN+rVV10 single point on a slab in our DFT code, with a search for lower electronic states, 2 runs (148 to 175 atoms): 378 to 558 s each on 16 vCPUs (AMD EPYC, Intel Xeon).", "optB88-vdW single point on a slab in our DFT code, with a search for lower electronic states, 2 runs (148 to 175 atoms): 132 to 153 s each on 16 vCPUs (AMD EPYC, Intel Xeon).", "RPBE single point on a slab in our DFT code, with a search for lower electronic states, 2 runs (148 to 175 atoms): 88 to 94 s each on 16 vCPUs (AMD EPYC).", "rev-vdW-DF2 force constants of an adsorbate by finite differences in our DFT code, 5 runs (175 atoms): 2,227 to 7,148 s each on 16 vCPUs (AMD EPYC, Intel Xeon)."]}